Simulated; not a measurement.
{"formula": "Fe2Ta2O7", "space_group": "C2/m", "property": "refractive index and optical absorption", "method": {"name": "r²SCAN+U by independent particles, moved to HSE06's gap, without excitons, local fields, phonons or spin–orbit coupling", "program": "dft", "known_error": "We have no test on magnets, and in our tests on 54 other crystals with direct gaps over 1.2 eV, it missed the refractive index measured below the gap by 3% on average."}, "notes": ["In a magnet one shift for all transitions is crude, and those within an ion's own shell, which colour many such crystals, are missing.", "The onsets share the error of HSE06's gap. In our tests on 44 magnetic insulators of 3d metals, HSE06 missed the measured gap, mostly an edge of absorption, by 0.7 eV on average, and was usually too wide.", "The remaining notes are on the crystal's structure and ground state.", "In our tests on oxides, the gap in r²SCAN with a U missed measured ones by 0.5 eV on average, and was about as often too wide as too narrow.", "r²SCAN+U can choose the wrong magnetic order, or give one to a crystal that really has none."], "caution": "The crystal's structure or ground state is in some doubt; see the notes after the results.", "structure": {"cell": {"a": 6.547, "b": 8.994, "c": 5.28, "beta": 99.46}, "sites": [["Fe", "4g", 0, 0.3075, 0], ["Ta", "4i", 0.2593, 0, 0.3881], ["O", "2c", 0, 0, 0.5], ["O", "4i", 0.4333, 0, 0.7202], ["O", "8j", 0.2309, 0.1725, 0.1962]], "relaxed_in": "r²SCAN+U (U = 2.5 eV on Fe)", "starting_structure": "a calculated one from the Alexandria database"}, "values": {"refractive_index_at_long_wavelengths": 1.97, "electronic_permittivity": 3.88, "refractive_index_at_589_nm": 2.02, "refractive_index_at_589_nm_by_polarisation": {"along a": 1.99, "perpendicular to the ab plane": 2.03, "along b": 2.04}, "birefringence_at_long_wavelengths": 0.046, "birefringence_at_589_nm": 0.054, "abbe_number": 25, "onset_of_direct_absorption_at_1_per_μm_eV": 3.22, "onset_above_band_gap_eV": 0.21, "onset_of_direct_absorption_at_10_per_μm_eV": 4.84, "direct_absorption_at_589_nm_per_μm": 0, "efficiency_of_an_ideal_solar_cell_0.5_μm_thick_by_direct_absorption_percent": 2.3}, "ground_state": {"method": "r²SCAN+U", "program": "dft", "energy_above_hull_meV_per_atom": 84, "magnetic_order": "antiferromagnetic"}, "notes_on_the_results": {"notes": ["Every transition is moved up by 0.55 eV, which makes the least direct gap 3.02 eV, as in HSE06. That is also its band gap, to within 0.02 eV.", "The transition across r²SCAN+U's least direct gap is forbidden or nearly so: its Kane energy 2|p|²/m is under 0.01 eV. No transition at that point up to 3.0 eV higher has a mean Kane energy of 1 eV.", "Some polarisation reaches 1 per μm at 3.14 eV, and at 3.51 eV all of them do, a spread of 0.36 eV. The first polarisation lies along b and the last at 21° from a, 90° apart. In between, the strongest absorption falls back to 1.9 per μm, at 3.28 eV.", "Up to 10 eV, the mean ε₂, smoothed by 0.1 eV, has peaks of 0.30 at 3.6 eV, 1.8 at 5.1 eV, 4.2 at 6.6 eV and 4.8 at 9.1 eV.", "Sunlight (AM1.5G) offers 1.8 mA/cm² above the band gap of 3.01 eV, of which a film 500 nm thick on a mirror, with no reflection at its front, absorbs 0.9. With only the radiative loss of a perfect absorber with that gap, a film's efficiency would be 2.3%.", "The remaining notes are on the crystal's structure and ground state.", "The lowest calculated mixture of competing phases rests on the fitted energy of Fe, with which that metal's compounds are usually off by 0.1 eV for each of its atoms, and seldom by over 0.3. Alloys and other metal-rich compounds of Fe are left out in r²SCAN+U, and one of them might lower the mixture."]}, "run_times": {"this_property": ["HSE06 single point with band energies (22 atoms, 30 k-points, bands at 5 k-points, spin-polarised): 62 s on 16 vCPUs (AMD EPYC).", "r²SCAN+U single point with independent-particle optics (22 atoms, 144 k-points, 72-point k-mesh for the optics, 206 bands, k·p interpolation between the k-points, spin-polarised): 1.8 min on 16 vCPUs (AMD EPYC).", "r²SCAN+U single point with independent-particle optics (22 atoms, 144 k-points, 1 k-point for the optics, 72 empty bands, spin-polarised): 45 s on 16 vCPUs (AMD EPYC).", "Together these used 58 vCPU-minutes."]}}